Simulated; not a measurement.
{"title": "Mg in place of Ga, by its depth in GaAs(111)B-2×2", "sort": "surface segregation", "process": "epitaxy on GaAs from the vapour, or its doping, pretreatment or contamination", "equation": "Mg (deep) + Ga (shallow) → Mg (shallow) + Ga (deep)", "surface": "GaAs(111)B-2×2: one As trimer and one rest atom in each 2×2 unit. It is clean.", "series": [{"series": "surface segregation, as the dopant changes (its sublattice: cation sites; crystal: GaAs; face: (111)B-2×2; cover: none)", "what_changes": "the dopant", "here": "Mg"}, {"series": "surface segregation, as the face changes (dopant: Mg; its sublattice: cation sites; crystal: GaAs; cover: none)", "what_changes": "the face", "here": "(111)B-2×2"}], "method": {"slab": "The slab has 10 atomic layers, and was built at the bulk's r²SCAN+rVV10 lattice constants. Its lowest two layers are held, as is the underside's ending of H on three dangling bonds in four and AsH₃ on the fourth. The top's reconstruction and cover were chosen, and weren't tested against others. The dopant was relaxed from the lattice's sites. No other form, such as an interstitial, was searched for. For this record DFT relaxed all but the 45 held atoms of the slab's 150 (Ga₅₉MgAs₇₂H₁₈), in a periodic cell of 13.83 by 13.83 Å at 60° (1.66 nm²) that is 32.5 Å high.", "dft": "Plane-wave PAW DFT in our DFT code, with a cutoff of 510 eV (around which the plane waves fade out), a 2×2 mesh of k-points shifted from Γ by 0.5 and 0.5 of a step, Gaussian smearing of 0.02 eV and a dipole correction. Structures were converged on r²SCAN+rVV10's own forces, to 0.03 eV/Å unless a doubt says otherwise, by our optimiser, in which a learned potential only chooses the next point. Each energy is then a single point with a search for lower electronic states, magnetic ones included. The values in HSE06-D3(BJ), rev-vdW-DF2 and RPBE are such single points on r²SCAN+rVV10's structures, and not those methods' own minima or saddles. RPBE has no dispersion term, so can put a state that dispersion binds, as it does a large adsorbed molecule, far too high.", "search": "Each slab was relaxed by DFT from the built lattice, with no search for rebuilt forms, so a lower form may exist."}, "known_errors": ["This sort of step missed our check against measurements. Against 6 measured segregation enthalpies on Si(001) and Ge(001), r²SCAN+rVV10 was off by 0.29 eV on average (53% of their mean size), and too low in 4. On the same structures the error was 0.30 eV (53%) in HSE06-D3(BJ), 0.26 eV (47%) in rev-vdW-DF2, 0.28 eV (51%) in RPBE. Of 9 differences over 0.3 eV between those cases, r²SCAN+rVV10 had the right sign in 8, and was off by 0.39 eV (72%) on average. The references are all one laboratory's, from growth that may not have reached equilibrium, and no compound was checked.", "On our structures, mostly of non-metals, VASP's single points repeated 133 of r²SCAN+rVV10's barriers to 0.008 eV on average (1% of their mean size), and 159 reaction energies to 0.012 eV (1%). A finer k-mesh moved such values by under 0.01 eV on average (under 1%), and by 0.17 eV at most.", "Segregation energies can depend more on the k-mesh than that average, where the dopant gives a carrier. A dopant can also give its carrier to the surface's own states, and its energy then needn't have levelled off by the deep reference's layer.", "Energies are electronic ones, extrapolated to no smearing, with no zero-point, thermal or entropy terms and no spin–orbit coupling. They hold for this slab and coverage, and the slab's size wasn't varied for this case."], "doubts": ["Some of these results are doubtful; see the notes after them."], "values": [{"quantity": "segregation energy to the second atomic layer", "definition": "The neutral slab's energy with the Mg atom there, less that with it in the sixth atomic layer, so it's negative where the shallower site is favoured. There is one Mg atom to 166 Å² of the face, so neither state is the dilute bulk's. Where a layer has several such sites, the lowest counts. A state whose carrier was spread out was also relaxed from the structure and moments of one in which it's trapped.", "eV": {"r²SCAN+rVV10": -0.06, "HSE06-D3(BJ)": -0.24, "rev-vdW-DF2": 0.19, "RPBE": 0.23}, "agreement": "The slab's 3 methods with dispersion disagree on the sign, and span 0.43 eV. RPBE, without dispersion, has the opposite sign to r²SCAN+rVV10."}, {"quantity": "segregation energy to the fourth atomic layer", "definition": "As for the value before, at this site.", "eV": {"r²SCAN+rVV10": -0.08, "HSE06-D3(BJ)": -0.09, "rev-vdW-DF2": -0.09, "RPBE": -0.09}, "agreement": "The slab's 3 methods with dispersion agree on the sign, and span 0.01 eV. RPBE, without dispersion, has the same sign as r²SCAN+rVV10."}], "notes": ["In HSE06-D3(BJ) the total moment of the state “Mg in the fourth atomic layer” and the state “Mg in the sixth atomic layer” doesn't fit the number of electrons, since levels are partly filled over the k-points. A state with a gap may lie lower in that method."], "states": {"about": "All of these are r²SCAN+rVV10's, unless a key names another method. An atom's number is its place in the cell, and a bonded neighbour is any atom within about 1.3 times the sum of the covalent radii, which at a saddle can be a mere contact. Bader's charges are left out where their basins were doubtful, and on a slab with covalent bonds between like atoms, where their signs can mislead. Löwdin's are on another scale, and are too positive by the electrons that their orbitals miss, as their mean shows. Atoms' moments are Hirshfeld's. A slab's gap and edges are those of the whole thin slab at its k-points, surface states and underside included, so they aren't the material's own. Those points omit Γ, so they can overstate even the slab's gap, and serve only to compare states. The dipole is the whole cell's, and is positive where its positive end is on top.", "each": [{"state": "Mg in the second atomic layer", "formula": "Ga₅₉MgAs₇₂H₁₈", "forms_relaxed_by_dft": 2, "bonded_neighbours_Å": {"Mg19": "As9 2.55, As7 2.55, As5 2.56, As31 2.63"}, "loewdin_charges_e": {"Mg19": 1.41, "mean of all atoms": 0.03}, "moments_muB": {"cell": 1.0, "As5": 0.57}, "gap_eV": {"r²SCAN+rVV10": 0.2, "HSE06-D3(BJ)": 0.55}, "band_edges_from_the_vacuum_eV": {"r²SCAN+rVV10": {"highest_filled": -5.22, "lowest_empty": -5.02}, "HSE06-D3(BJ)": {"highest_filled": -5.36, "lowest_empty": -4.82}}, "dipole_e_Å": -1.54, "positions_Å": "As5 4.56 3.90 23.09; As7 8.28 5.92 22.82; As9 4.45 8.13 22.82; Mg19 5.78 6.02 22.31; As31 5.75 5.97 19.68"}, {"state": "Mg in the fourth atomic layer", "formula": "Ga₅₉MgAs₇₂H₁₈", "forms_relaxed_by_dft": 3, "bonded_neighbours_Å": {"Mg45": "As31 2.54, As33 2.54, As57 2.56, As35 2.56"}, "loewdin_charges_e": {"Mg45": 1.42, "mean of all atoms": 0.03}, "gap_eV": {"r²SCAN+rVV10": 0.0, "HSE06-D3(BJ)": 0.0}, "dipole_e_Å": -1.63, "positions_Å": "As31 5.72 5.91 19.72; As33 9.32 7.99 19.71; As35 5.71 10.08 19.72; Mg45 6.92 7.99 18.86; As57 6.91 7.99 16.31"}, {"state": "Mg in the sixth atomic layer", "formula": "Ga₅₉MgAs₇₂H₁₈", "forms_relaxed_by_dft": 3, "bonded_neighbours_Å": {"Mg67": "As79 2.53, As56 2.53, As53 2.53, As57 2.55"}, "loewdin_charges_e": {"Mg67": 1.42, "mean of all atoms": 0.03}, "gap_eV": {"r²SCAN+rVV10": 0.0, "HSE06-D3(BJ)": 0.0}, "dipole_e_Å": -1.52, "positions_Å": "As53 6.85 3.92 16.34; As56 10.48 6.01 16.33; As57 6.86 8.07 16.43; Mg67 8.06 6.00 15.56; As79 8.07 6.00 13.03"}]}, "notes_on_the_results": {"doubts": ["In the deep reference the dopant's carrier is spread out, while with the dopant in some shallower sites it's trapped on one other atom. Those values include that trapping, which a hybrid tends to favour."]}, "run_times": ["r²SCAN+rVV10 relaxation in our DFT code, with the learned potential PET-MAD choosing the steps, 8 runs (150 atoms): 470 to 3,392 s each on 32 vCPUs (AMD EPYC, Intel Xeon).", "r²SCAN+rVV10 single point in our DFT code, with a search for lower electronic states, 8 runs (150 atoms): 326 to 1,292 s each on 32 vCPUs (AMD EPYC, AMD EPYC 9755, Intel Xeon).", "rev-vdW-DF2 single point in our DFT code, with a search for lower electronic states, 3 runs (150 atoms): 250 to 316 s each on 32 vCPUs (AMD EPYC).", "RPBE single point in our DFT code, with a search for lower electronic states, 3 runs (150 atoms): 221 to 393 s each on 32 vCPUs (AMD EPYC, AMD EPYC 9755).", "HSE06-D3(BJ) single point in our DFT code, with a search for lower electronic states (150 atoms): 3,682 s on 60 vCPUs (Intel Xeon).", "HSE06-D3(BJ) single point in our DFT code, with a search for lower electronic states, 2 runs (150 atoms): 60 to 61 s each on one H100."]}